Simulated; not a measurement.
{"formula": "SeO2", "space_group": "Pmc2_1", "property": "effective masses", "method": {"name": "r²SCAN+rVV10 without spin–orbit coupling or phonons, as the bare bands' conductivity masses, averaged over each edge's carriers at 300 K", "program": "The DFT code and BoltzTraP2 26.3.1"}, "notes": ["A carrier's mass is the harmonic mean over directions.", "The distance to the next band is the least at one k-point, among the states within 0.1 eV of the edge.", "Coordinates of k are in the reciprocal axes of the conventional cell.", "The remaining notes are on the crystal's structure and ground state.", "The gap in r²SCAN+rVV10 is typically 20 to 30% too narrow, by our tests."], "caution": "Some of these results are doubtful; see the notes after them.", "values": {"electron_mass_mₑ": 1.0, "electron_masses_by_direction_mₑ": {"along a": 0.46, "along b": 1.4, "along c": 7.4}, "electron_density_of_states_mass_mₑ": 2.1, "effective_density_of_conduction_states_at_300_K_per_cm3": 7.6e+19, "conduction_bottom_at": "near k = (0, 0.05, 0)", "distance_to_the_next_conduction_band_eV": 0.0, "hole_mass_mₑ": 4.4, "hole_masses_by_direction_mₑ": {"along c": 3.7, "along b": 4.5, "along a": 5.1}, "hole_density_of_states_mass_mₑ": 5.5, "effective_density_of_valence_states_at_300_K_per_cm3": 3.2e+20, "valence_top_at": "near k = (0.5, 0.14, 0)", "distance_to_the_next_valence_band_eV": 0.0}, "structure": {"cell": {"a": 5.081, "b": 4.497, "c": 14.603}, "sites": [["Se", "2a", 0, 0.0251, 0], ["Se", "2a", 0, 0.4576, 0.2522], ["Se", "2b", 0.5, 0.1651, 0.6892], ["Se", "2b", 0.5, 0.4122, 0.9418], ["O", "2a", 0, 0.1024, 0.2322], ["O", "2a", 0, 0.3265, 0.474], ["O", "2b", 0.5, 0.0255, 0.5863], ["O", "2b", 0.5, 0.4429, 0.3397], ["O", "4c", 0.2489, 0.4408, 0.669], ["O", "4c", 0.2501, 0.1365, 0.9195]], "relaxed_in": "r²SCAN+rVV10", "starting_structure": "a calculated one from the Materials Project"}, "ground_state": {"method": "r²SCAN+rVV10", "program": "dft", "energy_above_hull_meV_per_atom": 5, "magnetic_order": "none"}, "notes_on_the_results": {"notes": ["The remaining notes are on the crystal's structure and ground state.", "The crystal lies 5 meV per atom above another structure of this formula, a measured one (COD 9008418) in space group P4_2/mbc."], "on_the_method": {"known_error": "We have no test on bands as narrow as its holes', whose masses depend strongly on the functional, and whose real carriers often hop as small polarons, while in our tests the electrons' masses of 12 semiconductors were 8% off HSE06's."}}, "run_times": {"this_property": ["r²SCAN+rVV10 single point with band energies, 6 runs (24 atoms, 32 k-points): from 18 s (bands at 44 k-points) to 65 s (bands at 320 k-points) on 16 vCPUs (AMD EPYC), summing to 4.3 min.", "r²SCAN+rVV10 single point with band energies (24 atoms, 32 k-points, bands at 1 k-point): 38 s on 4 vCPUs (AMD EPYC).", "BoltzTraP2, band interpolation and Boltzmann transport (24 atoms, 13 bands, 582 irreducible k-points): 26 s on 4 vCPUs (AMD EPYC).", "Together these used 73 vCPU-minutes."]}}